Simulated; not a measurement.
{"material": "amorphous Sb₄₉Ge₁₇Te₃₄", "family": "selector and phase-change alloys", "design": {"base": "Sb", "second": "Te", "second_percent": 34, "third": "Ge", "third_percent": 17, "fourth": null, "fourth_percent": 0}, "nominal_atomic_percent": {"Ge": 17.0, "Sb": 49.0, "Te": 34.0}, "method": "One cell of this glass, which learned potentials quenched from the melt and DFT then relaxed. One cell's values scatter about the glass's. The melts were cooled under a load, which was chosen to bring six trial glasses near their measured densities. So fast a quench leaves more disorder than a real glass has, and the composition may really crystallise or unmix. VASP then calculated the cells in r²SCAN+rVV10 at one k-point, without spin. A cell counts as relaxed if no force is over 0.15 eV/Å. A learned potential proposes how the ions follow a strain or a field, and directions in which it slides are pinned. That can leave one cell's modulus a fifth too high. The moduli are Voigt's averages, an upper bound. Neighbours are counted within 0.4 Å of the sum of their covalent radii but not across four-membered rings, and their means are over the atoms. The mean bond length averages each kind of bond's median. The formation energy is from the elements' crystals and molecules, whose runs had their own cutoff and k-meshes, with no correction. The electrons' responses are plain r²SCAN's. The spectrum is of independent electrons on a finer mesh, with the empty bands raised by HSE06's shift. Tauc's line is fitted where α is 100,000 to 400,000 per cm. The index is at 1550 nm, from that spectrum alone. The index leaves out the defects' absorption, below the Tauc gap or under 0.25 eV in r²SCAN. A nearly gapless cell's index can be a fifth from the others'.", "check_against_measurements": {"summary": "Against measurements on chalcogenide films and glasses, this method's mean error, and its root-mean-square error in a change, were: density 3% low and 4% (32 cases, and 1 with no value); Young's modulus 14% low and 20% (32 cases); index 7% high and 11% (18 cases); dielectric constant κ 4% high and 24% (8 cases, and 2 with no value); Tauc gap 22% low and 29% (27 cases). Over amorphous materials of all sorts, they were 1% high and 2% for 50 bond lengths, and 1% high and 13% for 53 coordination numbers. Between like materials the Tauc gap did no better than predicting no change. There were too few cases to judge dielectric constant κ. No formation energy or thermal conductivity was compared.", "properties": {"density": {"bar": "met", "least_change_taken_as_resolved": "10%"}, "Young's modulus": {"bar": "missed, with an error in a change of 20%, against a bar of 13% and 44% for predicting no change", "least_change_taken_as_resolved": "22%"}, "refractive index": {"bar": "missed, with an error in a change of 11%, against a bar of 3.5% and 22% for predicting no change", "least_change_taken_as_resolved": "13%"}, "mean bond length": {"bar": "missed, with an error in a change of 2.7% among films, against a bar of 2% and 22% for predicting no change", "least_change_taken_as_resolved": "4%"}, "mean coordination number": {"bar": "missed, with an error in a change of 13% (15% among films), against a bar of 10% and 69% for predicting no change", "least_change_taken_as_resolved": "17%"}}, "failed": {"Tauc gap, between like materials": "an error in a change of 29%, against a bar of 9% and 24% for predicting no change"}}, "atoms_in_the_cell": {"Ge": 17, "Sb": 48, "Te": 33}, "density_g_per_cm3": 5.984, "youngs_modulus_gpa": 33.387, "mean_coordination": 3.102, "mean_bond_length_angstrom": 2.815, "formation_energy_ev_per_atom": 0.074, "bulk_modulus_gpa": 23.164, "shear_modulus_gpa": 13.251, "failures": [], "structure_from_the_learned_potential": {"cubic_cell_side_angstrom": 14.515, "positions_angstrom": {"Ge": [[13.111, 6.107, 1.45], [8.471, 9.293, 4.097], [13.734, 0.43, 8.644], [1.887, 11.068, 4.954], [4.09, 8.419, 3.081], [12.711, 9.474, 4.312], [0.053, 4.074, 6.924], [3.343, 12.025, 3.238], [1.223, 14.005, 9.816], [8.174, 5.993, 10.456], [12.273, 1.704, 14.445], [2.815, 4.329, 1.403], [13.093, 2.812, 8.488], [10.052, 7.721, 0.677], [13.504, 2.327, 3.32], [0.304, 11.606, 9.802], [2.489, 10.309, 12.297]], "Sb": [[11.5, 5.967, 13.834], [9.429, 1.647, 3.031], [6.466, 9.895, 2.396], [1.288, 6.386, 10.49], [4.854, 8.756, 12.529], [10.86, 9.972, 9.299], [3.847, 0.379, 6.44], [0.08, 0.105, 12.136], [2.5, 1.662, 8.732], [4.469, 11.587, 8.647], [11.712, 1.212, 11.881], [2.716, 0.085, 13.479], [10.465, 3.372, 0.87], [8.661, 11.408, 8.023], [6.68, 6.448, 1.897], [6.028, 12.069, 13.361], [1.047, 2.458, 5.036], [9.863, 4.795, 8.801], [2.087, 12.691, 7.106], [3.524, 3.526, 12.469], [9.457, 0.595, 7.621], [5.922, 5.987, 9.039], [4.533, 4.262, 5.114], [12.691, 8.259, 12.297], [5.958, 3.121, 8.491], [1.67, 8.446, 4.869], [11.915, 4.45, 3.157], [8.972, 8.379, 11.293], [6.452, 2.737, 13.613], [7.741, 8.205, 13.946], [8.841, 14.018, 1.146], [5.916, 12.448, 3.603], [3.642, 7.86, 6.851], [4.17, 6.164, 11.292], [4.672, 1.638, 10.613], [8.834, 1.051, 13.208], [13.722, 8.467, 6.617], [8.453, 10.924, 0.129], [12.051, 4.052, 10.668], [5.612, 6.883, 4.765], [7.78, 13.453, 11.514], [10.522, 10.938, 3.577], [1.065, 12.975, 0.696], [7.18, 3.568, 1.805], [13.944, 8.583, 2.1], [11.901, 0.206, 3.761], [3.587, 12.704, 11.52], [7.81, 8.937, 6.724]], "Te": [[5.135, 10.409, 6.069], [11.687, 9.791, 0.699], [6.539, 9.766, 10.427], [12.907, 5.727, 5.842], [7.558, 4.099, 5.527], [14.225, 14.394, 6.165], [10.471, 7.883, 7.424], [9.551, 7.016, 3.209], [0.865, 3.519, 11.174], [12.922, 6.903, 9.78], [2.207, 14.336, 2.925], [0.823, 7.745, 13.325], [0.172, 2.079, 0.99], [11.879, 13.816, 1.005], [8.037, 4.973, 12.863], [10.144, 12.555, 5.92], [13.914, 11.814, 12.341], [2.208, 5.312, 7.841], [11.515, 13.816, 9.5], [5.714, 14.005, 0.947], [9.972, 11.895, 12.332], [6.027, 13.863, 7.925], [8.456, 2.446, 9.718], [3.978, 6.823, 0.841], [2.836, 10.757, 0.977], [1.955, 9.524, 9.701], [13.129, 11.218, 7.785], [11.249, 2.51, 6.535], [4.814, 2.53, 2.881], [7.509, 1.331, 5.46], [1.822, 5.076, 3.801], [14.111, 11.666, 3.811], [0.438, 5.095, 14.428]]}}, "structure_relaxed_by_dft": {"cubic_cell_side_angstrom": 14.632, "positions_angstrom": {"Ge": [[13.334, 6.176, 1.423], [8.628, 9.41, 4.111], [13.594, 0.497, 8.731], [2.031, 11.115, 5.053], [4.182, 8.545, 3.413], [12.81, 9.548, 4.274], [14.497, 4.106, 6.992], [3.561, 12.11, 3.361], [0.944, 14.144, 9.852], [8.252, 6.201, 10.523], [12.96, 1.916, 14.014], [2.892, 4.361, 1.5], [12.922, 2.867, 8.498], [10.279, 7.782, 0.76], [13.689, 2.413, 3.307], [0.293, 11.648, 9.888], [2.536, 10.299, 12.347]], "Sb": [[11.74, 6.106, 13.911], [9.503, 1.812, 2.634], [6.553, 9.988, 2.416], [1.377, 6.024, 10.641], [4.921, 8.761, 12.792], [10.967, 10.096, 9.463], [3.789, 0.32, 6.463], [14.57, 14.484, 12.307], [2.415, 1.51, 8.73], [4.395, 11.79, 8.882], [11.033, 1.428, 11.843], [2.451, 14.493, 13.64], [10.911, 3.349, 0.599], [8.759, 11.449, 8.043], [6.739, 6.668, 2.004], [6.158, 11.993, 13.629], [0.915, 2.356, 5.242], [9.712, 4.975, 8.631], [2.09, 12.718, 7.23], [3.064, 2.624, 12.647], [9.316, 0.736, 7.531], [5.733, 6.154, 9.574], [4.61, 4.192, 5.108], [13.142, 8.334, 12.424], [5.669, 3.393, 8.616], [1.765, 8.473, 4.95], [12.052, 4.5, 3.005], [9.033, 8.607, 11.373], [6.119, 3.794, 13.263], [7.944, 8.268, 14.169], [9.123, 14.251, 0.816], [6.17, 12.638, 3.556], [3.723, 7.981, 7.005], [4.377, 5.943, 12.07], [4.618, 1.393, 10.534], [8.401, 1.081, 13.043], [13.722, 8.605, 6.697], [8.736, 10.987, 0.245], [11.725, 4.106, 10.581], [5.665, 6.833, 4.951], [7.696, 13.331, 11.588], [10.634, 11.134, 3.559], [0.885, 12.843, 1.231], [7.22, 3.864, 1.369], [14.128, 8.63, 2.112], [11.947, 0.315, 3.385], [3.865, 12.743, 11.781], [8.014, 8.947, 6.759]], "Te": [[5.316, 10.306, 6.438], [11.895, 9.918, 0.741], [6.499, 9.792, 10.642], [13.01, 5.828, 5.719], [7.65, 4.091, 5.533], [14.039, 14.556, 6.225], [10.823, 7.989, 7.559], [9.769, 7.111, 3.331], [0.573, 3.296, 11.34], [13.346, 6.845, 9.923], [2.392, 14.42, 3.022], [1.086, 7.81, 13.505], [0.57, 2.192, 1.206], [12.224, 14.187, 0.62], [8.656, 4.908, 12.777], [10.127, 12.698, 5.913], [13.977, 11.665, 12.375], [2.05, 5.274, 7.915], [11.458, 13.986, 9.827], [6.01, 14.071, 1.04], [10.03, 11.935, 12.458], [6.05, 13.909, 7.851], [8.236, 2.639, 9.593], [4.048, 7.023, 1.136], [2.911, 10.865, 1.12], [2.017, 9.634, 9.711], [13.223, 11.405, 7.872], [11.171, 2.589, 6.471], [5.099, 2.624, 2.785], [7.456, 1.335, 5.441], [1.896, 5.04, 3.89], [14.297, 11.825, 3.968], [0.63, 5.141, 14.615]]}}, "run_times": ["melt and quench on a learned NEP in LAMMPS, and an anneal on PET-MAD-S 1.6, 6 runs (98 to 102 atoms): 946 to 1,242 s each on 4 vCPUs (AMD EPYC, Intel Xeon).", "r²SCAN+rVV10 relaxation in VASP, 5 runs (98 to 102 atoms): 443 to 1,384 s each on 16 vCPUs (AMD EPYC, Intel Xeon).", "a step, with no result, 3 runs: 61 to 9,160 s each on 16 vCPUs (AMD EPYC).", "r²SCAN+rVV10 elastic constants in VASP, 5 runs (98 to 102 atoms): 758 to 2,387 s each on 16 vCPUs (AMD EPYC, Intel Xeon).", "HSE06 levels in VASP, 3 runs (98 to 102 atoms): 166 to 209 s each on 16 vCPUs (AMD EPYC, Intel Xeon).", "r²SCAN optical spectrum in VASP, 3 runs (98 to 102 atoms): 492 to 735 s each on 16 vCPUs (AMD EPYC, Intel Xeon)."]}